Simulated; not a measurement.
{"formula": "GaSb", "space_group": "F-43m", "property": "point defect", "of": {"defect": "Si on Ga's site"}, "method": {"name": "HSE06 supercell at one k-point, with the atoms relaxed from where r²SCAN+rVV10 left them after a search in PBEsol, and corrected for its size", "program": "VASP 6.6.1, with our DFT code for the band gap and the permittivities, and pydefect 0.10.1 for the correction", "known_error": "Twenty donors' levels were 0.13 eV from measured ones on average, but the eight deeper than 0.1 eV were 0.3 off and the worst 1.2; those tests had no relaxation in the hybrid."}, "notes": ["Charges from +1 to −3 were calculated, in a supercell of 54 atoms whose images lie 12.9 Å apart. There, at one mean-value k-point, away from Γ, VASP relaxed 19 defect structures with PBEsol, and then, with r²SCAN+rVV10, the best at each charge that the defect held. A relaxation stops, often at its first step in the second functional, once it is predicted to gain under 4 meV more in the first or 8 meV in the second, and that gain is counted. One that runs out of steps may have up to 50 meV left. The size correction (after Kumagai and Oba) uses a static permittivity of 16.2. Across a direct gap of only 0.52 eV that permittivity may be too large, and so the correction too small.", "A DX centre isn't ruled out, since the search has missed that deep state of charge −1 in other such donors. Only the nearest neighbours are listed, so longer bonds may be left out.", "A shallow level's depth isn't the hybrid's own, since the model takes its mass and permittivity from the study in r²SCAN.", "The remaining notes are on the crystal's structure and ground state.", "Without spin–orbit coupling, a narrow gap in r²SCAN+rVV10 of a compound of Sb, Te, Hg or Tl can be too wide as well as too narrow.", "With spin–orbit coupling a gap in r²SCAN+rVV10 is usually too narrow, so it needn't be nearer the real one than the gap without."], "caution": "Some of these results are doubtful; see the notes after them.", "values": {"host_band_gap_eV": 0.87, "stable_charges": [1, 0], "further_charges_may_be_stable": true, "transition_levels": [{"charges": "+1/0", "above_valence_band_eV": 0.87, "below_conduction_band_eV": 0.0, "kind": "shallow donor"}]}, "structure": {"cell": {"a": 6.104}, "sites": [["Ga", "4a", 0, 0, 0], ["Sb", "4c", 0.25, 0.25, 0.25]], "relaxed_in": "r²SCAN+rVV10", "starting_structure": "a calculated one from the Materials Project"}, "ground_state": {"method": "r²SCAN+rVV10", "program": "our DFT code", "energy_above_hull_meV_per_atom": 0, "magnetic_order": "none"}, "notes_on_the_results": {"notes": ["VASP then relaxed the perfect cell and five of the defect's structures in HSE06, on the same lattice but without dispersion forces. The perfect cell's atoms hardly moved. The valence-band top is the perfect cell's highest level, moved by r²SCAN's step from its k-point to the true top, and the gap of 0.9 eV is HSE06's by our DFT code. These values leave out spin–orbit coupling, which narrows the ground state's gap by 0.22 eV.", "With r²SCAN+rVV10, VASP also ran the states that are stable or nearly so in a larger supercell, of 128 atoms whose images lie 17.3 Å apart, but at a charge of 0, a carrier that was held in the first cell didn't stay localised there. So they all keep the first cell's energies, of which that state's is less sure than usual.", "As the Fermi level rises through the gap, the defect's charge goes from +1 to 0. (+1/0) is shallow: no deeper state of its electron was found, and a hydrogen-like model with a calculated band mass of 0.056 free-electron masses binds it by under 0.01 eV. No negative state was found to be stable in the gap (though the crossing (+1/−1) lies only 0.36 eV inside the conduction band).", "Counting from the valence-band top, the study from r²SCAN+rVV10's energies, in the same gap, has (+1/0) shallow, under 0.01 eV from the conduction-band bottom by a hydrogen-like model.", "At a charge of +1, it has 4 Sb at 2.62 Å, where Ga had 4 Sb at 2.64 Å.", "At a charge of −1 it can rearrange, but the best such structure that was found misses being stable by 0.73 eV where it comes nearest: it has 3 Sb at 2.62 Å and 2 Ga at 3.16 Å, where Ga had 4 Sb at 2.64 Å, and lies 1.7 Å off the site.", "The defect's own relaxation in HSE06 gained 0.00 eV at +1, 0.01 eV at 0, 0.02 eV at −1, 0.03 eV at −2 and 0.03 eV at −3."]}, "run_times": {"this_property": ["Our DFT code, r²SCAN single point, 2 runs (2 atoms): 3 s (6×6×6 k-mesh) and 4 s (9×9×9 k-mesh) on 4 vCPUs (AMD EPYC).", "Our DFT code, r²SCAN single point with band energies, 3 runs (2 atoms, 7×7×7 k-mesh): from 3 s (bands at 9 k-points) to 5 s (bands at 83 k-points) on 4 vCPUs (AMD EPYC), summing to 12 s.", "Our DFT code, HSE06 single point with band energies (2 atoms, 7×7×7 k-mesh, bands at 3 k-points): 19 s on 16 vCPUs (AMD EPYC).", "Our DFT code, r²SCAN DFPT Γ-point phonons, permittivity and Born charges with their ground state (2 atoms, 9×9×9 k-mesh, 9×9×9 k-mesh for the density and further k-points of its own for the field's response): 13 s on 4 vCPUs (AMD EPYC).", "pydefect, finite-size charge corrections, 29 runs: 2 to 3 s each on 4 vCPUs, summing to 61 s.", "Its runs, timed or not, include those on the perfect crystal, and the semilocal search for the defect's structures."]}}